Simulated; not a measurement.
{"formula": "VCr2Si", "space_group": "Ama2", "property": "electric field gradients and quadrupole couplings", "method": {"name": "r²SCAN", "program": "dft", "known_error": "In our tests on 74 crystals, none a known magnet or with a U, 83 quadrupole couplings lay typically 10% from the measured ones, but small ones can be far off, and in four salts with nearly degenerate d orbitals Fe's Mössbauer splittings were mostly 1.6 to 3 times too large."}, "notes": ["The gradients are for atoms at rest. Vzz is the tensor's principal value of largest size. A coupling is the size of eQVzz/h, for the isotope's tabulated quadrupole moment Q (Stone, IAEA, INDC(NDS)-0833, 2021). A site's number counts its element's sites in the structure's order.", "The gradients are those of the magnetic state, whose order, uneven filling of the orbitals or slight distortion can give a site a gradient or an asymmetry that the structure's symmetry forbids. Where it makes a site's atoms differ, the largest is given. An NQR line leaves out the hyperfine field of that order, which would split it.", "The remaining notes are on the crystal's structure and ground state.", "r²SCAN puts the magnetic metals Cr, Fe and Co too low in energy beside many of their compounds, so one that has been made can seem unstable, most of all where that element is among its competing phases."], "caution": "Some of these results are doubtful; see the notes after them.", "values": {"sites": {"V": {"Vzz_1e21_V_per_m2": 1.61, "asymmetry": 0.26, "Vzz_axis": "towards a neighbouring Cr", "isotope": "51V", "quadrupole_coupling_size_MHz": 2.03, "highest_NQR_line_MHz": 0.432}, "Cr1": {"Vzz_1e21_V_per_m2": 1.66, "asymmetry": 0.09, "isotope": "53Cr", "quadrupole_coupling_size_MHz": 6.01, "highest_NQR_line_MHz": 3.01}, "Cr2": {"Vzz_1e21_V_per_m2": 1.76, "asymmetry": 0.22, "isotope": "53Cr", "quadrupole_coupling_size_MHz": 6.39, "highest_NQR_line_MHz": 3.22}, "Si": {"Vzz_1e21_V_per_m2": 0.44, "asymmetry": 0.74}}}, "structure": {"cell": {"a": 4.556, "b": 6.429, "c": 6.424}, "sites": [["V", "4b", 0.25, 0.1255, 0], ["Cr", "4a", 0, 0, 0.3731], ["Cr", "4b", 0.25, 0.3748, 0.2494], ["Si", "4b", 0.25, 0.2476, 0.6237]], "relaxed_in": "r²SCAN", "starting_structure": "a calculated one from the Open Quantum Materials Database"}, "ground_state": {"method": "r²SCAN", "program": "dft", "energy_above_hull_meV_per_atom": 23, "magnetic_order": "antiferromagnetic"}, "notes_on_the_results": {"notes": ["By Löwdin's projections, V's d orbitals hold 4.04 electrons, and dxy + dx²−y² − (dxz + dyz)/2 − dz² is −0.04, with z along the axis of Vzz. These counts move charge from anions to cations, so they compare only between sites with like neighbours, and to about 0.03 electron. A positive imbalance makes Vzz more positive, but uneven p orbitals, which aren't counted, often outweigh it.", "At Cr1, Cr2 and Si, a coarser mesh of k-points may change the gradient by up to a quarter, or by 0.04 × 10²¹ V/m² where it is small.", "The remaining notes are on the crystal's structure and ground state.", "The crystal lies 23 meV per atom above another structure of this formula, one built by analogy with a form of Mn₂VSi, in space group Fm-3m.", "DFT often gives a metal weak moments that the real one lacks, so this one's may not be real."]}, "run_times": {"this_property": ["r²SCAN single point with electric field gradients, 2 runs (16 atoms, spin-polarised): 80 s (480 k-points) and 3.6 min (980 k-points) on 16 vCPUs (AMD EPYC).", "r²SCAN single point (16 atoms, 448 k-points, spin-polarised): 2.0 min on 16 vCPUs (AMD EPYC).", "Together these used 1.8 vCPU-hours."]}}